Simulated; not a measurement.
{"formula": "Co3PtSe8", "space_group": "C2/m", "property": "optical response and colour of a metal", "method": {"name": "r²SCAN+rVV10", "program": "dft", "known_error": "In our tests on 21 metals, its reflectance near 633 nm missed the measured one by 4 percentage points in the median, but by 19 to 28 in copper, TiN and AuAl₂, and in an earlier test by 38 in VN."}, "notes": ["The spectrum is that of independent particles, without local fields or spin–orbit coupling. The free electrons' damping isn't calculated, but taken as 0.1 eV. The transitions between bands are smeared by 0.1 eV, and their lifetimes, which would smooth peaks and dips, are left out.", "A reflectance is a flat surface's at normal incidence, and the colour is that of its mirror reflection in daylight. They and ε are means over polarisations. The film is free-standing and has that mean ε, and the sunlight is AM1.5G. The sphere is far smaller than the wavelength, and a value for a range is a mean over photon energy. The dip is the lowest clear local minimum from 390 to 750 nm, and its place is only rough.", "Local fields would change ε most for light polarised perpendicular to its layers.", "The lowest plasmon is taken as the first energy at which ε₁ rises through zero with an ε₂ under 2, or under 5 if that zero is sharp. The strongest peak of energy loss can lie far higher. Over 8 eV ε₁ often grazes zero, so the plasmon can be many eV wide, and another zero could have counted. Its energy hasn't been tested against measurement."], "structure": {"cell": {"a": 10.081, "b": 7.115, "c": 7.927, "beta": 129.09}, "sites": [["Co", "2a", 0, 0, 0], ["Co", "4f", 0.25, 0.25, 0.5], ["Pt", "2b", 0, 0.5, 0], ["Se", "4i", 0.048, 0, 0.3361], ["Se", "4i", 0.4479, 0, 0.6493], ["Se", "8j", 0.2105, 0.2387, 0.1722]], "relaxed_in": "r²SCAN+rVV10", "starting_structure": "a calculated one from the Alexandria database"}, "values": {"unscreened_plasma_energy_of_free_electrons_eV": 3.84, "least_unscreened_plasma_energy_over_polarisations_eV": 2.94, "polarisation_of_plasmon_and_onset": "in the direction in which the crystal conducts best", "lowest_plasmon_eV": 21.62, "interband_onset_eV": null, "reflectance_percent": {"450 nm": 52, "550 nm": 48, "633 nm": 45, "650 nm": 45}, "permittivity_at_633_nm": {"ε1": 4.7, "ε2": 16}, "dip_in_reflectance": {"wavelength_nm": 650, "reflectance_percent": 45}, "interband_ε2": {"0.5 eV": 30, "0.75 eV": 25, "1 eV": 25, "1.25 eV": 21, "1.5 eV": 19, "2 eV": 16, "3 eV": 12, "5 eV": 6.0}, "colour_CIELAB": {"L*": 75, "a*": -1, "b*": -3, "C*": 3}, "sunlight_absorbed_by_an_opaque_piece_percent": 47, "daylight_through_a_10_nm_film_percent": 26, "width_of_hyperbolic_range_eV": 0.0, "absorption_of_a_small_sphere_in_water_um2_per_um3": {"400 to 700 nm": 15, "700 to 1350 nm": 6.5}, "mean_interband_ε2_from_800_to_2500_nm": 24}, "ground_state": {"method": "r²SCAN+rVV10", "program": "dft", "energy_above_hull_meV_per_atom": 49, "magnetic_order": "none"}, "notes_on_the_results": {"notes": ["The free electrons' plasma energy is 3.84 eV (4.3 perpendicular to the ab plane, 4.2 along b and 2.9 along a). The plasmon is given for light polarised in the direction in which the crystal conducts best. That polarisation's ε₁ first rises through zero at 1.68 eV, but with an ε₂ of 17 that is too damped to count as a plasmon. The lowest zero that is sharp, or has little loss, is the plasmon at 21.62 eV.", "For light polarised in the direction in which the crystal conducts best, the ε₂ of the transitions between bands is already over 1 at 0.3 eV, the lowest energy that is looked at, so no onset is given. A clear window, in which it stays under 1 just above the plasmon, is looked for only where the plasmon lies under 5 eV.", "At 633 nm, depending on the polarisation, the reflectance runs from 41 to 48%, a contrast of 7 points.", "The absorption of a small sphere of it in water has no strong, clear peak between 0.5 and 5 eV, but rises to 75 μm² per μm³ by 5 eV. The sphere's plasmon needs ε₁ near −3.5 and a small ε₂.", "From 2.46 eV to 4.39 eV, ε₁ is negative for one polarisation and positive for another, and that is the widest of several such stretches. But to count as hyperbolic it has to be larger in size than ε₂ in both, and no such range is 0.05 eV wide. Within that stretch it comes nearest at 3.80 eV, where ε is −3.7 + 8.6i perpendicular to the ab plane and 3.8 + 8.9i along a."]}, "run_times": {"this_property": ["r²SCAN+rVV10 single point with independent-particle optics (12 atoms, 294 k-points, 185 bands, k·p interpolation between the k-points): 64 s on 16 vCPUs (AMD EPYC)."]}}